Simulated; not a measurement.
{"formula": "Ge7F16", "space_group": "Cc", "property": "large polarons", "method": {"name": "r²SCAN+rVV10, by Fröhlich's model and Feynman's solution of it, from the band masses, the Born charges and the vibrations at Γ, with the response to a field in r²SCAN", "program": "dft", "known_error": "In our tests on six simple semiconductors and halides, the electrons' coupling lay within 20% of the value that follows from measurements in five (listed by Devreese, arXiv:cond-mat/0004497) and was half of it in CuCl (whose measured phonon we took from memory), and holes, edges of d or f bands and compounds of Pb, Bi or Po weren't tested."}, "notes": ["Masses are in electron masses, at the polar phonons' energy from each band edge, and α is the Fröhlich coupling. The model leaves out short-range forces, which can trap a carrier whatever its α.", "Here k is in the reciprocal vectors of the cell that is given.", "The remaining notes are on the crystal's structure and ground state.", "The gap of a halide in r²SCAN+rVV10 is typically 25 to 35% too narrow, by our tests."], "structure": {"cell": {"a": 17.753, "b": 7.405, "c": 10.041, "beta": 89.93}, "sites": [["Ge", "4a", 0, 0.0583, 0], ["Ge", "4a", 0.0712, 0.4144, 0.6649], ["Ge", "4a", 0.1373, 0.1462, 0.2889], ["Ge", "4a", 0.2181, 0.3239, 0.95], ["Ge", "4a", 0.282, 0.1679, 0.5973], ["Ge", "4a", 0.3529, 0.3911, 0.2349], ["Ge", "4a", 0.4257, 0.0692, 0.8897], ["F", "4a", 0.0624, 0.1428, 0.4365], ["F", "4a", 0.069, 0.3287, 0.2165], ["F", "4a", 0.0784, 0.0234, 0.7126], ["F", "4a", 0.138, 0.4568, 0.9039], ["F", "4a", 0.1598, 0.143, 0.0077], ["F", "4a", 0.2186, 0.4269, 0.1117], ["F", "4a", 0.2189, 0.2257, 0.7831], ["F", "4a", 0.2802, 0.4941, 0.3898], ["F", "4a", 0.3004, 0.1954, 0.9901], ["F", "4a", 0.338, 0.023, 0.7026], ["F", "4a", 0.3481, 0.3659, 0.6574], ["F", "4a", 0.3734, 0.136, 0.4486], ["F", "4a", 0.4312, 0.4956, 0.3457], ["F", "4a", 0.4464, 0.3779, 0.0875], ["F", "4a", 0.4896, 0.1147, 0.292], ["F", "4a", 0.4931, 0.0079, 0.0452]], "relaxed_in": "r²SCAN+rVV10", "starting_structure": "a calculated one from the Materials Project"}, "values": {"electron_frohlich_coupling": 9.22, "electron_polaron_binding_meV": null, "electron_polaron_mass_m_e": null, "hole_frohlich_coupling": 15.0, "hole_polaron_binding_meV": null, "hole_polaron_mass_m_e": null, "mean_longitudinal_polar_phonon_meV": 40}, "ground_state": {"method": "r²SCAN+rVV10", "program": "dft", "energy_above_hull_meV_per_atom": 9, "magnetic_order": "none"}, "notes_on_the_results": {"notes": ["ε∞ is 2.84 and ε₀ is 20.8, and 1/ε∞ − 1/ε₀, as a mean over directions, is 0.300. The longitudinal polar modes that screen most lie between 14 and 78 meV. One mean stands for them only roughly.", "Electrons, at a point near k = (1, 0.4, 0): the conductivity mass is 2.4, and α uses ⟨√m⟩² = 2.5. Summed over the polar modes, α is 9.22, and with a mean phonon of 40 meV the length √(ħ/2mω) is 6.2 Å. The polaron is bound by 478 meV, and its mass is 240. With the band's anisotropy, the coupling adds to the polaron's mass, to first order, as α = 11.06 would in a round band. By direction and band, the masses run from about 1.4 to 9.2 or more, so one mass stands for them only roughly. The polaron's binding and mass count as no value, since so strongly coupled a carrier may well trap itself and hop, which a large polaron's model doesn't describe.", "Holes, at the zone-boundary point k = (1, 0, 0): the conductivity mass is 7.2, and α uses ⟨√m⟩² = 6.6. Summed over the polar modes, α is 15.03, and with a mean phonon of 40 meV the length √(ħ/2mω) is 3.8 Å. The polaron is bound by 1070 meV, and its mass is 8800. With the band's anisotropy, the coupling adds to the polaron's mass, to first order, as α = 20.07 would in a round band. By direction and band, the masses run from about 2.4 to 21 or more, so one mass stands for them only roughly. The polaron's binding and mass count as no value, since so strongly coupled a carrier may well trap itself and hop, which a large polaron's model doesn't describe. Many carriers would lie further from the edge than the band was followed, so the conductivity mass and the polaron's mass are rough. At a point near k = (1, 0.4, 0) the valence bands are within 0.03 eV of this edge, which a parabola with that conductivity mass wouldn't be, so the holes' values are rough.", "Each band within 0.12 eV of an edge is calculated out to 0.4 Å⁻¹ from it, and interpolated smoothly between the calculated directions. The conductivity mass is from the carriers' mean squared speed in those bands, by Boltzmann's weights. Their kT is set to two fifths of the phonons' energy, so that a parabolic band's current would be carried at that energy.", "For the coupling and the range of masses, a band is taken as a parabola in each direction, which understates α and the polaron's mass where it flattens further out. Where it doesn't reach the phonons' energy, the parabola is fitted where it comes nearest to that, and is rough. In the coupling, a split-off band counts by its Boltzmann factor at 300 K, or is left out if it's over 0.04 eV away and flat in some direction. A polaron's mass is the conductivity mass times the factor that Feynman's whole solution gives for the ellipsoid that best fits its band."]}, "run_times": {"this_property": ["r²SCAN+rVV10 finite-difference Γ-point phonons with their ground state (46 atoms, 18 k-points): 29 min on 16 vCPUs (Intel Xeon).", "r²SCAN DFPT permittivity and Born charges with their ground state (46 atoms, 18 k-points, further k-points of its own for the field's response): 34 s on 16 vCPUs (AMD EPYC 9R45).", "r²SCAN+rVV10 single point with band energies, 2 runs (46 atoms, 18 k-points): 90 s (bands at 105 k-points) and 2.4 min (bands at 196 k-points) on 16 vCPUs (Intel Xeon).", "Together these used 9.0 vCPU-hours."]}}